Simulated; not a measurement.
{"formula": "Li3Sm2DyS6", "space_group": "C2/m", "property": "effective masses", "method": {"name": "r²SCAN without spin–orbit coupling or phonons, as the bare bands' conductivity masses, averaged over each edge's carriers at 300 K", "program": "Our DFT code and BoltzTraP2 26.3.1", "known_error": "We have no test with 4f electrons in the core, and in our tests against HSE06 with spin–orbit coupling, r²SCAN's mean masses were 8% off for the electrons of 12 semiconductors and 13% off for the holes of nine, which were mostly too light."}, "notes": ["A carrier's mass is the harmonic mean over directions.", "The distance to the next band is the least at one k-point, among the states within 0.1 eV of the edge.", "Real 4f levels, which are left out, can lie within the gap, and then take the place of a band edge.", "Coordinates of k are in the reciprocal axes of the conventional cell.", "The remaining notes are on the crystal's structure and ground state.", "Sm and Dy are calculated as trivalent, with their 4f electrons held in the core, so those moments and levels are left out. Their PAW files are pslibrary's, regenerated with an added f projector that was set by agreement with VASP.", "Sm's empty 4f level may really lie below the conduction band, and narrow the gap.", "The gap in r²SCAN is usually too narrow, unless a real 4f level lies inside it."], "values": {"electron_mass_mₑ": 0.47, "electron_masses_by_direction_mₑ": {"along b": 0.45, "along a": 0.45, "normal to the ab plane": 0.54}, "electron_density_of_states_mass_mₑ": 1.2, "effective_density_of_conduction_states_at_300_K_per_cm3": 3.2e+19, "conduction_bottom_at": "zone-boundary point k = (0, 1, 0)", "distance_to_the_next_conduction_band_eV": 0.6, "hole_mass_mₑ": 0.97, "hole_masses_by_direction_mₑ": {"normal to the ab plane": 0.45, "along b": 2.3, "along a": 2.3}, "hole_density_of_states_mass_mₑ": 2.5, "effective_density_of_valence_states_at_300_K_per_cm3": 9.8e+19, "valence_top_at": "Γ", "distance_to_the_next_valence_band_eV": 0.11}, "structure": {"cell": {"a": 6.87, "b": 11.905, "c": 6.6, "beta": 110.22}, "sites": [["Li", "2a", 0, 0, 0], ["Li", "4g", 0, 0.3377, 0], ["Sm", "4h", 0, 0.167, 0.5], ["Dy", "2d", 0, 0.5, 0.5], ["S", "4i", 0.2559, 0, 0.7514], ["S", "8j", 0.2476, 0.3363, 0.7524]], "relaxed_in": "r²SCAN", "starting_structure": "a calculated one from the Alexandria database"}, "ground_state": {"method": "r²SCAN", "program": "our DFT code", "energy_above_hull_meV_per_atom": 1, "magnetic_order_without_4f_moments": "none"}, "run_times": {"this_property": ["Our DFT code, r²SCAN single point with band energies, 5 runs (12 atoms, 36 k-points): from 11 s (bands at 297 k-points) to 24 s (bands at 320 k-points) on 16 vCPUs (Intel Xeon), summing to 72 s.", "Our DFT code, r²SCAN single point with band energies (12 atoms, 36 k-points, bands at 1 k-point): 9 s on 4 vCPUs (Intel Xeon).", "BoltzTraP2, band interpolation and Boltzmann transport (12 atoms, 5 bands, 592 irreducible k-points): 8 s on 4 vCPUs (AMD EPYC).", "Together these used 20 vCPU-minutes."]}}